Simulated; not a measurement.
{"formula": "Zn2Ta2O7", "space_group": "C2/c", "property": "Seebeck coefficient against doping and temperature", "of": {"carriers": "holes"}, "method": {"name": "Boltzmann equation at a constant relaxation time, on HSE06's bands with spin–orbit coupling, as our own script fitted them to its levels and r²SCAN's", "program": "The DFT code and BoltzTraP2 26.3.1", "known_error": "In our only tests with gaps over 1 eV in r²SCAN, on three oxides and TiCoSb, whose gaps reach 2.2 eV, it fell short of all 14 measured coefficients, typically by a third."}, "notes": ["BoltzTraP2 interpolated the bands from 150 k-points that symmetry leaves distinct, and misses further points near the edges by about 2 meV.", "Each mass is that of one parabolic band with as many holes and the same conductivity or Seebeck coefficient.", "The values without an axis are for grains of all orientations side by side. In so low a symmetry the axes are the conductivity's principal ones, which are found anew at each doping and temperature.", "While one sign of carrier conducts, the coefficient depends on how the relaxation time changes with energy, and not on its length. The second set of values has scattering in proportion to the density of states, which in doped crystals missed measurements by more, nearly always falling short, and sometimes had the wrong sign.", "Doping only moves the Fermi level in the static crystal's bands, which is crude at 10²¹ per cm³. Phonon drag and polarons are left out, and whether the crystal can be so doped or so heated isn't calculated.", "The remaining notes are on the crystal's structure and ground state.", "In a wide-gap oxide of Ti, V, Nb, Ta, Mo or W, the gap in r²SCAN is typically 0 to 15% below the measured edge of absorption, by our tests."], "caution": "Some of these results are doubtful; see the notes after them.", "values": {"net_doping_per_cm3": [1e+18, 1e+19, 1e+20, 1e+21], "seebeck_coefficient_microvolt_per_K": {"300 K": [666, 469, 275, 118], "600 K": [775, 577, 380, 195], "900 K": [825, 627, 429, 235]}, "seebeck_coefficient_with_scattering_by_density_of_states_microvolt_per_K": {"300 K": [595, 397, 204, 40], "600 K": [700, 502, 305, 123], "900 K": [762, 564, 366, 176]}, "seebeck_coefficient_by_axis_microvolt_per_K": {"best conducting": {"300 K": [673, 475, 282, 126], "600 K": [779, 581, 384, 196], "900 K": [823, 624, 426, 231]}, "second": {"300 K": [664, 466, 274, 118], "600 K": [771, 572, 375, 189], "900 K": [821, 623, 425, 232]}, "third": {"300 K": [659, 460, 265, 101], "600 K": [775, 577, 380, 200], "900 K": [835, 636, 439, 247]}}, "conductivity_over_relaxation_time_1e18_per_ohm_m_s": {"300 K": [0.009, 0.09, 0.87, 6.5], "600 K": [0.0056, 0.056, 0.55, 4.9], "900 K": [0.0041, 0.041, 0.41, 3.8]}, "conductivity_over_relaxation_time_by_axis_1e18_per_ohm_m_s": {"best conducting": {"300 K": [0.012, 0.12, 1.1, 8.8], "600 K": [0.0076, 0.076, 0.75, 6.7], "900 K": [0.0056, 0.056, 0.55, 5.1]}, "second": {"300 K": [0.0094, 0.093, 0.9, 6.9], "600 K": [0.0057, 0.057, 0.56, 4.9], "900 K": [0.0041, 0.041, 0.4, 3.7]}, "third": {"300 K": [0.0061, 0.061, 0.58, 3.8], "600 K": [0.0036, 0.036, 0.35, 3.0], "900 K": [0.0027, 0.027, 0.27, 2.5]}}, "fermi_level_below_the_valence_band_top_eV": {"300 K": [-0.14, -0.08, -0.02, 0.07], "600 K": [-0.35, -0.23, -0.11, 0.02], "900 K": [-0.58, -0.41, -0.23, -0.04]}, "conductivity_mass_in_electron_masses": {"300 K": [3.1, 3.1, 3.2, 4.3], "600 K": [5.0, 5.0, 5.1, 5.8], "900 K": [6.8, 6.8, 6.9, 7.5]}, "seebeck_mass_in_electron_masses": {"300 K": [3.8, 3.8, 3.9, 4.4], "600 K": [4.4, 4.4, 4.5, 4.6], "900 K": [4.3, 4.3, 4.3, 4.3]}, "highest_power_factor_over_relaxation_time_1e10_W_per_m_K2_s": {"300 K": 9.2, "600 K": 18, "900 K": 21}, "doping_at_that_power_factor_per_cm3": {"300 K": 6e+20, "600 K": 1e+21, "900 K": 1e+21}, "seebeck_coefficient_at_that_power_factor_microvolt_per_K": {"300 K": 144, "600 K": 195, "900 K": 235}, "gap_of_these_bands_eV": 5.43}, "structure": {"cell": {"a": 6.713, "b": 8.558, "c": 11.084, "beta": 111.13}, "sites": [["Zn", "8f", 0.203, 0.0646, 0.4962], ["Ta", "8f", 0.3002, 0.2179, 0.804], ["O", "4e", 0, 0.7502, 0.25], ["O", "8f", 0.1121, 0.1172, 0.0777], ["O", "8f", 0.1547, 0.2945, 0.3586], ["O", "8f", 0.186, 0.4738, 0.1236]], "relaxed_in": "r²SCAN", "starting_structure": "a guess, made by putting other elements into another crystal's structure, and relaxing or resizing it with learned potentials"}, "ground_state": {"method": "r²SCAN", "program": "dft", "energy_above_hull_meV_per_atom": 77, "magnetic_order": "none"}, "notes_on_the_results": {"notes": ["The bands are r²SCAN's, corrected by a fit to HSE06's own levels at 36 k-points. Near the edges the fit misses a point that is left out of it by about 7 meV, on average.", "The bands have a gap of 5.43 eV, against a gap of 4.22 eV in r²SCAN with spin–orbit coupling.", "Within 0.3 eV of their top, the valence bands have maxima at a point near k = (0.12, 0.01, −0.42) (2 valleys), at the zone-boundary point k = (0, 1, 0) (one valley, 0.11 eV lower), at Γ (one valley, 0.14 eV lower) and at a point near k = (0.19, 0, −0.25) (2 valleys, 0.24 eV lower). Here k is in the reciprocal axes of the conventional cell. Near the valence band's top the fit misses one of HSE06's own levels by 31 meV, so a valley there may be only the fit's, and the holes' masses and coefficients may be well off. Valleys with a barrier of under 15 meV between them count as one.", "The highest power factor is sought among the dopings of 10¹⁷ to 10²¹ per cm³ that give the coefficient the carriers' own sign, and leave the Fermi level within 0.5 eV of the gap. At 600 and 900 K it is still rising at one of those limits.", "The remaining notes are on the crystal's structure and ground state.", "The crystal's relaxation moved far from the starting structure.", "Learned potentials relaxed some other structures of this formula and put them higher, and DFT didn't calculate them, so one may still be lower."]}, "run_times": {"this_property": ["r²SCAN+SOC single point with band energies, 5 runs (22 atoms, 32 k-points): from 8 s (bands at 6 k-points) to 26 s (bands at 61 k-points) on 16 vCPUs (AMD EPYC), summing to 99 s.", "Gaussian-process model of a hybrid's correction to the bands, 3 runs: 2 s each on 4 vCPUs (Intel Xeon), summing to 6 s.", "HSE06+SOC single point with band energies, 3 runs (22 atoms, 12 k-points, light settings): from 56 s to 2.6 min (both of those: bands at 9 k-points) on 32 vCPUs, summing to 4.6 min.", "BoltzTraP2, band interpolation and Boltzmann transport (22 atoms, 20 bands, 150 irreducible k-points): 6 s on 4 vCPUs (Intel Xeon).", "BoltzTraP2, band interpolation and search for valleys (22 atoms, 20 bands, 150 irreducible k-points): 2 s on 4 vCPUs (Intel Xeon).", "Together these used 2.9 vCPU-hours."]}}